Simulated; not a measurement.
{"formula": "C9H12O3", "space_group": "P-1", "property": "band gap", "method": {"name": "HSE06, without phonons or spin–orbit coupling, but for the values that name the coupling", "program": "dft", "known_error": "In our tests on crystals of molecules or rare-gas atoms, HSE06's gap was 2 to 4.6 eV narrower than our G₀W₀'s and 3.8 narrower than one measured band gap, though 0.3 above one edge of absorption."}, "notes": ["Coordinates of k are in the reciprocal axes of the conventional cell."], "values": {"band_gap_eV": 5.15, "gap_type": "indirect, but nearly direct", "valence_top_at": "zone-boundary point k = (0.5, 0.5, −0.5)", "conduction_bottom_at": "zone-boundary point k = (0.5, −0.5, 0)", "least_direct_gap_eV": 5.16, "least_direct_gap_at": "zone-boundary point k = (0.5, 0.5, −0.5)", "band_gap_with_spin_orbit_eV": 5.15}, "structure": {"cell": {"a": 6.727, "b": 7.528, "c": 8.478, "alpha": 107.63, "beta": 99.35, "gamma": 96.89}, "sites": [["C", "2i", 0.0343, 0.1997, 0.2482], ["C", "2i", 0.1516, 0.7467, 1.0144], ["C", "2i", 0.157, 0.859, 0.8924], ["C", "2i", 0.2436, 0.8103, 0.6207], ["C", "2i", 0.3075, 0.6179, 0.9856], ["C", "2i", 0.3048, 0.6689, 0.4766], ["C", "2i", 0.2899, 1.011, 0.6167], ["C", "2i", 0.3243, 0.7994, 0.7965], ["C", "2i", 0.336, 0.6, 0.8066], ["H", "2i", 0.1699, 1.01, 0.9613], ["H", "2i", 0.2592, 0.4858, 1.008], ["H", "2i", 0.2092, 0.4958, 0.7151], ["H", "2i", 0.2333, 0.6804, 0.3557], ["H", "2i", 0.2206, 0.0184, 0.4937], ["H", "2i", 0.2609, 0.5244, 0.4749], ["H", "2i", 0.2308, 0.1098, 0.7137], ["H", "2i", 0.4494, 0.6932, 0.0786], ["H", "2i", 0.4712, 0.6991, 0.493], ["H", "2i", 0.4555, 0.0547, 0.6384], ["H", "2i", 0.4732, 0.8915, 0.8528], ["H", "2i", 0.4791, 0.5567, 0.78], ["O", "2i", 0.018, 0.762, 0.6009], ["O", "2i", 0.0413, 0.7603, 0.1153], ["O", "2i", 0.2105, 0.2137, 0.2333]], "relaxed_in": "r²SCAN+rVV10", "starting_structure": "a measured one from the Crystallography Open Database"}, "ground_state": {"method": "r²SCAN+rVV10", "program": "dft", "energy_above_hull_meV_per_atom": 144, "band_gap_eV": 3.84, "magnetic_order": "none"}, "notes_on_the_results": {"notes": ["Spin–orbit coupling doesn't change the gap in r²SCAN on this structure, and so is taken not to change HSE06's.", "The remaining notes are on the crystal's structure and ground state.", "Its volume ends 7% smaller and its cell's b ends 9% shorter than in the measured structure from which it began. The calculation leaves out thermal and zero-point expansion.", "Another structure of this formula, a measured one (COD 2022053) in space group C2/m, made of separate C₆H₈O₂ molecules, lies 11 meV per atom below the crystal."]}, "run_times": {"this_property": ["HSE06 single point with band energies (48 atoms, 18 k-points, bands at 6 k-points): 10 s on 16 vCPUs (AMD EPYC).", "r²SCAN single point, 2 runs (48 atoms): 3 s (30 k-points) and 22 s (120 k-points) on 16 vCPUs.", "r²SCAN single point with band energies, 3 runs (48 atoms, 30 k-points): from 7 s (bands at 118 k-points) to 18 s (bands at 59 k-points) on 16 vCPUs, summing to 35 s.", "r²SCAN+SOC single point with band energies (48 atoms, 30 k-points, with a search for the band edges over many further k-points): 61 s on 16 vCPUs (Intel Xeon).", "Together these used 35 vCPU-minutes.", "Of these, the runs added for a study of the band edges with spin–orbit coupling (methods run: r²SCAN, r²SCAN+SOC) used 32 vCPU-minutes.", "A calculation may also rest on runs that weren't added for it."]}}